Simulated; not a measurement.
{"series": "Lone atoms going under Ru(10-15)", "what_changes": "the guest", "about": "These values are gathered from the members' own records, and the series may have further members that aren't given here. A pair of members is compared in the methods that have both. The methods disagree on it if two put it in opposite orders, each by more than any stated margin, and it's otherwise too close to tell if one is within that margin. Signs are counted likewise. A percentage is null where the mean size is within the margin. Agreement between methods doesn't show that they're right.", "quantities": [{"quantity": "the shallow state's energy over that on the face, in eV", "methods_and_checks": ["Plane-wave PAW DFT in VASP 6.6.1, with its usual datasets at 450 eV. rev-vdW-DF2 made the structures, from the proposals of the learned potential PET-MAD. RPBE, BEEF-vdW and r²SCAN+rVV10 are single points on those, with all lengths scaled to each one's own lattice. The face is an ideal one, in a small cell with no other defect, and energies are electronic unless they say otherwise. The shallow zone is the first 2 to 3 Å under the face, and the deep one the next as many. The values are for one atom going under, while any others stay on the face. Our check against measurements, mostly quoted ones, had only lone atoms in pure metals, with no halogen and only two on a lattice site. It added the interstitials' zero-point energies. For the deepest H's energy against the enthalpy of solution in the bulk, in 14 cases (H), rev-vdW-DF2 was off by a mean 0.11 eV (24% of their mean size), and by 21% in the changes between them, which met our mark. The first figure is 42% in RPBE, 52% in BEEF-vdW and 23% in r²SCAN+rVV10. For the face's state against the deepest, beside the enthalpy of segregation, in 15 cases (C, S, Si and H), rev-vdW-DF2 was off by a mean 0.29 eV (23% of their mean size), and by 56% in the changes between them, which missed our mark. The first figure is 25% in RPBE, 25% in BEEF-vdW and 30% in r²SCAN+rVV10. Those on a lattice site were off by 0.70 eV (50%) and 0.75 eV (79%), against measurements that we had marked beforehand as weak. For the barriers against measured ones, most of which are of diffusion in the bulk and were set beside the inner hop's, in 15 cases (C, H, N and O), rev-vdW-DF2 was off by a mean 0.24 eV (18% of their mean size), and by 34% in the changes between them, which missed our mark. The first figure is 17% in RPBE, 19% in BEEF-vdW and 19% in r²SCAN+rVV10."], "members": [{"member": "H", "rev-vdW-DF2": 1.02, "RPBE": 0.98, "BEEF-vdW": 0.98, "r²SCAN+rVV10": 1.06}, {"member": "B", "rev-vdW-DF2": 0.97, "RPBE": 0.91, "BEEF-vdW": 0.86, "r²SCAN+rVV10": 1.05}, {"member": "C", "note": "The top before the shallow state may be too high, as another route couldn't be settled in DFT. The search hadn't ended after 73 DFT calculations.", "rev-vdW-DF2": 0.84, "RPBE": 0.77, "BEEF-vdW": 0.72, "r²SCAN+rVV10": 0.88}, {"member": "N", "rev-vdW-DF2": 1.66, "RPBE": 1.7, "BEEF-vdW": 1.6, "r²SCAN+rVV10": 1.76}, {"member": "O", "rev-vdW-DF2": 2.88, "RPBE": 3.04, "BEEF-vdW": 2.88, "r²SCAN+rVV10": 2.92}, {"member": "F", "note": "The shallow state isn't the lowest that was found. A structure with one of the film's atoms moved by over 1.5 Å lies 0.33 eV lower, in rev-vdW-DF2 on the structures' mesh, and such structures weren't sought for themselves. The deep state has one of the film's atoms 1.2 Å off its site, so its energy includes that rearrangement. The deep state isn't the lowest that was found. A structure with one of the film's atoms moved by over 1.5 Å lies 0.33 eV lower, in rev-vdW-DF2 on the structures' mesh, and such structures weren't sought for themselves. The top before the shallow state may be too high, as another route couldn't be settled in DFT. The search hadn't ended after 81 DFT calculations. The top before the deep state isn't on PET-MAD's lowest route, which gave none in DFT, so it may be too high. The search hadn't ended after 82 DFT calculations.", "rev-vdW-DF2": 5.72, "RPBE": 5.82, "BEEF-vdW": 5.67, "r²SCAN+rVV10": 5.73}, {"member": "S", "note": "The shallow state has one of the film's atoms 1.5 Å off its site, so its energy includes that rearrangement. The shallow state isn't the lowest that was found. A structure with one of the film's atoms moved by over 1.5 Å lies 0.80 eV lower, in rev-vdW-DF2 on the structures' mesh, and such structures weren't sought for themselves. The deep state has one of the film's atoms 1.4 Å off its site, so its energy includes that rearrangement. The deep state isn't the lowest that was found. A structure with one of the film's atoms moved by over 1.5 Å lies 1.49 eV lower, in rev-vdW-DF2 on the structures' mesh, and such structures weren't sought for themselves.", "rev-vdW-DF2": 4.05, "RPBE": 3.98, "BEEF-vdW": 3.92, "r²SCAN+rVV10": 4.21}], "agreement": {"margin": 0.05, "all methods": {"on_each_member's_sign": {"agree": 7, "disagree": 0}, "on_each_pair's_order": {"agree": 20, "disagree": 0, "too_close_to_tell": 1}}, "RPBE against rev-vdW-DF2": {"on_each_member's_sign": {"agree": 7, "disagree": 0}, "on_each_pair's_order": {"agree": 20, "disagree": 0, "too_close_to_tell": 1}, "mean_difference": 0.00857, "mean_absolute_difference_as_percent_of_the_mean_size": 3.2, "mean_absolute_difference_in_changes_between_members_as_percent_of_their_mean_size": 5.0}, "BEEF-vdW against rev-vdW-DF2": {"on_each_member's_sign": {"agree": 7, "disagree": 0}, "on_each_pair's_order": {"agree": 20, "disagree": 0, "too_close_to_tell": 1}, "mean_difference": -0.0729, "mean_absolute_difference_as_percent_of_the_mean_size": 3.0, "mean_absolute_difference_in_changes_between_members_as_percent_of_their_mean_size": 2.7}, "r²SCAN+rVV10 against rev-vdW-DF2": {"on_each_member's_sign": {"agree": 7, "disagree": 0}, "on_each_pair's_order": {"agree": 20, "disagree": 0, "too_close_to_tell": 1}, "mean_difference": 0.0671, "mean_absolute_difference_as_percent_of_the_mean_size": 2.7, "mean_absolute_difference_in_changes_between_members_as_percent_of_their_mean_size": 2.7}}}, {"quantity": "the deep state's energy over that on the face, in eV", "methods_and_checks": ["Plane-wave PAW DFT in VASP 6.6.1, with its usual datasets at 450 eV. rev-vdW-DF2 made the structures, from the proposals of the learned potential PET-MAD. RPBE, BEEF-vdW and r²SCAN+rVV10 are single points on those, with all lengths scaled to each one's own lattice. The face is an ideal one, in a small cell with no other defect, and energies are electronic unless they say otherwise. The shallow zone is the first 2 to 3 Å under the face, and the deep one the next as many. The values are for one atom going under, while any others stay on the face. Our check against measurements, mostly quoted ones, had only lone atoms in pure metals, with no halogen and only two on a lattice site. It added the interstitials' zero-point energies. For the deepest H's energy against the enthalpy of solution in the bulk, in 14 cases (H), rev-vdW-DF2 was off by a mean 0.11 eV (24% of their mean size), and by 21% in the changes between them, which met our mark. The first figure is 42% in RPBE, 52% in BEEF-vdW and 23% in r²SCAN+rVV10. For the face's state against the deepest, beside the enthalpy of segregation, in 15 cases (C, S, Si and H), rev-vdW-DF2 was off by a mean 0.29 eV (23% of their mean size), and by 56% in the changes between them, which missed our mark. The first figure is 25% in RPBE, 25% in BEEF-vdW and 30% in r²SCAN+rVV10. Those on a lattice site were off by 0.70 eV (50%) and 0.75 eV (79%), against measurements that we had marked beforehand as weak. For the barriers against measured ones, most of which are of diffusion in the bulk and were set beside the inner hop's, in 15 cases (C, H, N and O), rev-vdW-DF2 was off by a mean 0.24 eV (18% of their mean size), and by 34% in the changes between them, which missed our mark. The first figure is 17% in RPBE, 19% in BEEF-vdW and 19% in r²SCAN+rVV10."], "members": [{"member": "H", "rev-vdW-DF2": 1.01, "RPBE": 0.98, "BEEF-vdW": 0.97, "r²SCAN+rVV10": 1.05}, {"member": "B", "rev-vdW-DF2": 1.75, "RPBE": 1.6, "BEEF-vdW": 1.53, "r²SCAN+rVV10": 1.9}, {"member": "C", "note": "The top before the shallow state may be too high, as another route couldn't be settled in DFT. The search hadn't ended after 73 DFT calculations.", "rev-vdW-DF2": 1.6, "RPBE": 1.54, "BEEF-vdW": 1.49, "r²SCAN+rVV10": 1.75}, {"member": "N", "rev-vdW-DF2": 2.99, "RPBE": 3.1, "BEEF-vdW": 3.0, "r²SCAN+rVV10": 3.18}, {"member": "O", "rev-vdW-DF2": 4.03, "RPBE": 4.19, "BEEF-vdW": 4.06, "r²SCAN+rVV10": 4.12}, {"member": "F", "note": "The shallow state isn't the lowest that was found. A structure with one of the film's atoms moved by over 1.5 Å lies 0.33 eV lower, in rev-vdW-DF2 on the structures' mesh, and such structures weren't sought for themselves. The deep state has one of the film's atoms 1.2 Å off its site, so its energy includes that rearrangement. The deep state isn't the lowest that was found. A structure with one of the film's atoms moved by over 1.5 Å lies 0.33 eV lower, in rev-vdW-DF2 on the structures' mesh, and such structures weren't sought for themselves. The top before the shallow state may be too high, as another route couldn't be settled in DFT. The search hadn't ended after 81 DFT calculations. The top before the deep state isn't on PET-MAD's lowest route, which gave none in DFT, so it may be too high. The search hadn't ended after 82 DFT calculations.", "rev-vdW-DF2": 6.32, "RPBE": 6.38, "BEEF-vdW": 6.26, "r²SCAN+rVV10": 6.36}, {"member": "P", "note": "The deep state isn't the lowest that was found. A structure with one of the film's atoms moved by over 1.5 Å lies 2.81 eV lower, in rev-vdW-DF2 on the structures' mesh, and such structures weren't sought for themselves. The top before the deep state isn't on PET-MAD's lowest route, which gave none in DFT, so it may be too high. Its highest saddle lay under one of the two states. The top before the deep state may be too high, as another route couldn't be settled in DFT. The search hadn't ended after 77 DFT calculations.", "rev-vdW-DF2": 6.34, "RPBE": 5.87, "BEEF-vdW": 5.76, "r²SCAN+rVV10": 6.51}, {"member": "S", "note": "The shallow state has one of the film's atoms 1.5 Å off its site, so its energy includes that rearrangement. The shallow state isn't the lowest that was found. A structure with one of the film's atoms moved by over 1.5 Å lies 0.80 eV lower, in rev-vdW-DF2 on the structures' mesh, and such structures weren't sought for themselves. The deep state has one of the film's atoms 1.4 Å off its site, so its energy includes that rearrangement. The deep state isn't the lowest that was found. A structure with one of the film's atoms moved by over 1.5 Å lies 1.49 eV lower, in rev-vdW-DF2 on the structures' mesh, and such structures weren't sought for themselves.", "rev-vdW-DF2": 6.45, "RPBE": 6.17, "BEEF-vdW": 6.17, "r²SCAN+rVV10": 6.71}, {"member": "Cl", "note": "The deep state isn't the lowest that was found. A structure with one of the film's atoms moved by over 1.5 Å lies 2.24 eV lower, in rev-vdW-DF2 on the structures' mesh, and such structures weren't sought for themselves.", "rev-vdW-DF2": 8.89, "RPBE": 8.87, "BEEF-vdW": 8.82, "r²SCAN+rVV10": 9.26}], "agreement": {"margin": 0.05, "all methods": {"on_each_member's_sign": {"agree": 9, "disagree": 0}, "on_each_pair's_order": {"agree": 33, "disagree": 2, "too_close_to_tell": 1}}, "RPBE against rev-vdW-DF2": {"on_each_member's_sign": {"agree": 9, "disagree": 0}, "on_each_pair's_order": {"agree": 34, "disagree": 1, "too_close_to_tell": 1}, "mean_difference": -0.0756, "mean_absolute_difference_as_percent_of_the_mean_size": 3.4, "mean_absolute_difference_in_changes_between_members_as_percent_of_their_mean_size": 7.1}, "BEEF-vdW against rev-vdW-DF2": {"on_each_member's_sign": {"agree": 9, "disagree": 0}, "on_each_pair's_order": {"agree": 33, "disagree": 1, "too_close_to_tell": 2}, "mean_difference": -0.147, "mean_absolute_difference_as_percent_of_the_mean_size": 3.6, "mean_absolute_difference_in_changes_between_members_as_percent_of_their_mean_size": 6.4}, "r²SCAN+rVV10 against rev-vdW-DF2": {"on_each_member's_sign": {"agree": 9, "disagree": 0}, "on_each_pair's_order": {"agree": 35, "disagree": 0, "too_close_to_tell": 1}, "mean_difference": 0.162, "mean_absolute_difference_as_percent_of_the_mean_size": 3.7, "mean_absolute_difference_in_changes_between_members_as_percent_of_their_mean_size": 3.8}}}, {"quantity": "the barrier from the face to the shallow state, in eV", "methods_and_checks": ["Plane-wave PAW DFT in VASP 6.6.1, with its usual datasets at 450 eV. rev-vdW-DF2 made the structures, from the proposals of the learned potential PET-MAD. RPBE, BEEF-vdW and r²SCAN+rVV10 are single points on those, with all lengths scaled to each one's own lattice. The face is an ideal one, in a small cell with no other defect, and energies are electronic unless they say otherwise. The shallow zone is the first 2 to 3 Å under the face, and the deep one the next as many. The values are for one atom going under, while any others stay on the face. Our check against measurements, mostly quoted ones, had only lone atoms in pure metals, with no halogen and only two on a lattice site. It added the interstitials' zero-point energies. For the deepest H's energy against the enthalpy of solution in the bulk, in 14 cases (H), rev-vdW-DF2 was off by a mean 0.11 eV (24% of their mean size), and by 21% in the changes between them, which met our mark. The first figure is 42% in RPBE, 52% in BEEF-vdW and 23% in r²SCAN+rVV10. For the face's state against the deepest, beside the enthalpy of segregation, in 15 cases (C, S, Si and H), rev-vdW-DF2 was off by a mean 0.29 eV (23% of their mean size), and by 56% in the changes between them, which missed our mark. The first figure is 25% in RPBE, 25% in BEEF-vdW and 30% in r²SCAN+rVV10. Those on a lattice site were off by 0.70 eV (50%) and 0.75 eV (79%), against measurements that we had marked beforehand as weak. For the barriers against measured ones, most of which are of diffusion in the bulk and were set beside the inner hop's, in 15 cases (C, H, N and O), rev-vdW-DF2 was off by a mean 0.24 eV (18% of their mean size), and by 34% in the changes between them, which missed our mark. The first figure is 17% in RPBE, 19% in BEEF-vdW and 19% in r²SCAN+rVV10."], "members": [{"member": "H", "rev-vdW-DF2": 1.27, "RPBE": 1.23, "BEEF-vdW": 1.24, "r²SCAN+rVV10": 1.32}, {"member": "B", "rev-vdW-DF2": 1.8, "RPBE": 1.65, "BEEF-vdW": 1.7, "r²SCAN+rVV10": 1.81}, {"member": "C", "note": "The top before the shallow state may be too high, as another route couldn't be settled in DFT. The search hadn't ended after 73 DFT calculations.", "rev-vdW-DF2": 0.94, "RPBE": 0.86, "BEEF-vdW": 0.82, "r²SCAN+rVV10": 0.96}, {"member": "N", "rev-vdW-DF2": 1.68, "RPBE": 1.7, "BEEF-vdW": 1.61, "r²SCAN+rVV10": 1.78}, {"member": "F", "note": "The shallow state isn't the lowest that was found. A structure with one of the film's atoms moved by over 1.5 Å lies 0.33 eV lower, in rev-vdW-DF2 on the structures' mesh, and such structures weren't sought for themselves. The deep state has one of the film's atoms 1.2 Å off its site, so its energy includes that rearrangement. The deep state isn't the lowest that was found. A structure with one of the film's atoms moved by over 1.5 Å lies 0.33 eV lower, in rev-vdW-DF2 on the structures' mesh, and such structures weren't sought for themselves. The top before the shallow state may be too high, as another route couldn't be settled in DFT. The search hadn't ended after 81 DFT calculations. The top before the deep state isn't on PET-MAD's lowest route, which gave none in DFT, so it may be too high. The search hadn't ended after 82 DFT calculations.", "rev-vdW-DF2": 5.89, "RPBE": 5.96, "BEEF-vdW": 5.78, "r²SCAN+rVV10": 5.99}, {"member": "S", "note": "The shallow state has one of the film's atoms 1.5 Å off its site, so its energy includes that rearrangement. The shallow state isn't the lowest that was found. A structure with one of the film's atoms moved by over 1.5 Å lies 0.80 eV lower, in rev-vdW-DF2 on the structures' mesh, and such structures weren't sought for themselves. The deep state has one of the film's atoms 1.4 Å off its site, so its energy includes that rearrangement. The deep state isn't the lowest that was found. A structure with one of the film's atoms moved by over 1.5 Å lies 1.49 eV lower, in rev-vdW-DF2 on the structures' mesh, and such structures weren't sought for themselves.", "rev-vdW-DF2": 4.78, "RPBE": 4.55, "BEEF-vdW": 4.55, "r²SCAN+rVV10": 4.94}], "agreement": {"margin": 0.05, "all methods": {"on_each_member's_sign": {"agree": 6, "disagree": 0}, "on_each_pair's_order": {"agree": 14, "disagree": 0, "too_close_to_tell": 1}}, "RPBE against rev-vdW-DF2": {"on_each_member's_sign": {"agree": 6, "disagree": 0}, "on_each_pair's_order": {"agree": 14, "disagree": 0, "too_close_to_tell": 1}, "mean_difference": -0.0683, "mean_absolute_difference_as_percent_of_the_mean_size": 3.6, "mean_absolute_difference_in_changes_between_members_as_percent_of_their_mean_size": 5.8}, "BEEF-vdW against rev-vdW-DF2": {"on_each_member's_sign": {"agree": 6, "disagree": 0}, "on_each_pair's_order": {"agree": 15, "disagree": 0}, "mean_difference": -0.11, "mean_absolute_difference_as_percent_of_the_mean_size": 4.0, "mean_absolute_difference_in_changes_between_members_as_percent_of_their_mean_size": 3.3}, "r²SCAN+rVV10 against rev-vdW-DF2": {"on_each_member's_sign": {"agree": 6, "disagree": 0}, "on_each_pair's_order": {"agree": 14, "disagree": 0, "too_close_to_tell": 1}, "mean_difference": 0.0733, "mean_absolute_difference_as_percent_of_the_mean_size": 2.7, "mean_absolute_difference_in_changes_between_members_as_percent_of_their_mean_size": 2.9}}}]}